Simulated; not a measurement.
{"formula": "BeCdSi2P4", "space_group": "I-4", "property": "spin–orbit splittings at the band edges", "method": {"name": "r²SCAN with spin–orbit coupling", "program": "dft", "known_error": "In our tests on 11 semiconductors with no atom heavier than tellurium, r²SCAN's split-off energies were typically 5% under the measured ones (in Carrier and Wei, arXiv:cond-mat/0403409), while its gaps are usually too narrow, and its spin splittings have had only one test against measurement (Sakano et al., arXiv:1205.3005)."}, "notes": ["The bands, and so the gap, were made self-consistent with spin–orbit coupling, with no atom moved.", "Coordinates of k are in the reciprocal axes of the conventional cell.", "The remaining notes are on the crystal's structure and ground state.", "The gap in r²SCAN is typically 20 to 30% too narrow, by our tests."], "values": {"r²SCAN_gap_without_the_coupling_eV": 1.63, "r²SCAN_gap_with_the_coupling_eV": 1.6, "valence_top_at": "Γ", "conduction_bottom_at": "near k = (0.14, 0, 1)", "valence_spin_splitting_meV": 0, "valence_spin_splitting_coefficient_α_eV_Å": "under 0.05", "conduction_spin_splitting_meV": 7}, "structure": {"cell": {"a": 5.375, "c": 10.466}, "sites": [["Be", "2a", 0, 0, 0], ["Cd", "2c", 0, 0.5, 0.25], ["Si", "2b", 0, 0, 0.5], ["Si", "2d", 0, 0.5, 0.75], ["P", "8g", 0.2257, 0.2667, 0.8856]], "relaxed_in": "r²SCAN", "starting_structure": "a calculated one from the Open Quantum Materials Database"}, "ground_state": {"method": "r²SCAN", "program": "dft", "energy_above_hull_meV_per_atom": 48, "magnetic_order": "none"}, "notes_on_the_results": {"notes": ["Without the coupling, the valence edge at Γ has three levels within 245 meV. With it, the second pair of levels there lies 46 meV lower than the first, and the third 277 meV lower. The closest fit to one threefold level has a split-off energy of 77 meV. That doesn't count as a value, since unrelated levels can fit an energy so far under their spread by chance.", "Without the coupling, the conduction edge isn't a threefold level that lies clear of the other bands, so it gets no split-off energy.", "Spins at the valence edge: the band's two branches lie within 1 meV of each other. Near Γ they have no splitting that is linear in k, or one with a coefficient under 0.05 eV Å.", "Spins at the conduction edge: the band's two branches lie 7.0 meV apart. The edge lies 0.158 Å⁻¹ from the zone-boundary point k = (0, 0, 1), where time reversal makes them meet, and 38 meV lower than the band there. That is more than the splitting, so the edge has been moved by something else, and no Rashba coefficient describes it. Close to that point the band's branches part by 2αk, with α of 0.07 eV Å across [0 0 1] and next to nothing along it, which doesn't count as the edge's."]}, "run_times": {"this_property": ["r²SCAN+SOC single point with band energies (8 atoms, 75 k-points, with a search for the band edges): 31 s on 16 vCPUs (Intel Xeon)."]}}